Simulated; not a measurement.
{"formula": "CaGeN2", "space_group": "Pna2_1", "property": "relaxed structure and formation energy", "method": {"name": "r²SCAN", "program": "dft", "known_error": "On compounds other than oxides and halides in our tests, it missed measured formation enthalpies by 0.06 eV per atom and volumes by 1.6% on average. Its competing phases and elements may have used any of our builds. Put on one zero, their energies agreed within 0.13 meV per atom in nine of ten, but about one magnetic run in fifty ended in another state."}, "notes": ["The hull is built from a list of measured and predicted phases of these elements, in the same method. Most of those were relaxed by a learned potential and then loosely by DFT, which in a few left the potential's cell as it was.", "A label such as N1 counts that element's sites, in the structure's order.", "The formation energy is relative to fcc Ca, diamond Ge and N₂ molecules.", "The gap in r²SCAN is typically 20 to 30% too narrow, by our tests."], "values": {"formation_energy_eV_per_atom": -0.791, "energy_above_hull_meV_per_atom": 16, "cohesive_energy_eV_per_atom": 4.68, "band_gap_eV": 3.51, "gap_is_direct": true, "least_direct_gap_eV": 3.51, "density_g_per_cm3": 4.31, "volume_Å3_per_atom": 13.55, "magnetic_order": "none", "dimensions_of_bonding": 3, "is_polar": true, "nearest_neighbours_Å": {"Ge–N": 1.86, "Ca–N": 2.36}, "neighbours": {"Ca": "6 N (4 at 2.36 to 2.45 and 2 at 2.87 to 3.14 Å) [1 more N at 3.58 Å]", "Ge": "4 N (1 at 1.86, 1 at 1.87 and 2 at 1.88 Å) [GeN₄ tetrahedron, angles 104 to 125°]", "N1": "2 Ge at 1.86 and 1.88 Å (126° apart) and 3 Ca (1 at 2.36, 1 at 2.40 and 1 at 3.14 Å)", "N2": "2 Ge at 1.87 and 1.88 Å (123° apart) and 3 Ca (1 at 2.39, 1 at 2.45 and 1 at 2.87 Å)"}, "shortest_distances_of_other_pairs_Å": {"Ca–Ge": 3.19, "Ca–Ca": 3.29, "Ge–Ge": 3.3}, "lowest_mixture_of_other_formulas": [{"formula": "Ca5Ge2N6", "space_group": "C2/m", "share_of_atoms": 0.65, "formation_energy_eV_per_atom": -0.936, "structure_is_by_analogy": true}, {"formula": "Ge3N4", "space_group": "P6_3/m", "share_of_atoms": 0.35, "formation_energy_eV_per_atom": -0.164, "structure_is_from": "the Materials Project"}], "energy_above_that_mixture_meV_per_atom": -125}, "structure": {"cell": {"a": 5.362, "b": 7.707, "c": 5.248}, "sites": [["Ca", "4a", 0.0535, 0.1231, 0], ["Ge", "4a", 0.058, 0.6257, 0.0308], ["N", "4a", 0.0179, 0.5861, 0.3811], ["N", "4a", 0.1036, 0.1653, 0.4595]], "relaxed_in": "r²SCAN", "before_relaxation": {"source": "a guess, made by putting other elements into a known structure and scaling its cell", "space_group": "Pna2_1", "cell": {"a": 5.824, "b": 6.997, "c": 5.478}, "sites": [["Ca", "4a", 0.0853, 0.123, 0], ["Ge", "4a", 0.0735, 0.6258, 0.0079], ["N", "4a", 0.0597, 0.6067, 0.3674], ["N", "4a", 0.1007, 0.1439, 0.406]]}}, "notes_on_the_results": {"notes": ["DFT reaches this structure both by itself and after a learned potential has taken the relaxation's first steps. No distortion of lower symmetry was looked for, except any that an order of spins or orbitals brings, so the crystal may be unstable against one.", "Through its 6 N, Ca shares edges with 4 Ca and 3 Ge, and corners with 4 Ca (Ca–N–Ca 151 to 162°) and 6 Ge. Through its 4 N, Ge shares edges with 3 Ca, and corners with 6 Ca and 4 Ge (Ge–N–Ge 123 to 126°).", "The crystal lies 16 meV per atom above another structure of this formula, one from our own calculations in space group Pca2_1. That structure has a formation energy of −0.807 eV per atom and 13.5 Å³ per atom, and is listed with 16 atoms in its primitive cell. On its own mesh of k-points, that structure's gap is 3.1 eV in r²SCAN.", "Another structure of this formula, one from the Materials Project in space group I-42d, lies 9 meV per atom below the crystal.", "No moments survive from a start with parallel spins.", "The band gap is direct, at Γ."]}, "run_times": {"relaxation_and_ground_state": ["The learned potential PET-MAD, first guess at the structure, which DFT may not use (16 atoms): 13 s on 4 vCPUs (AMD EPYC).", "r²SCAN single point, 3 runs (16 atoms): from 21 s (200 k-points) to 27 s (54 k-points, spin-polarised) on 4 vCPUs (AMD EPYC), summing to 72 s.", "r²SCAN relaxation, 3 runs (16 atoms): from 10 s (36 k-points, 2 steps) to 29 s (54 k-points, 6 steps) on 4 vCPUs (AMD EPYC), summing to 62 s.", "r²SCAN single point with band energies (16 atoms, 36 k-points, bands at 72 k-points): 14 s on 16 vCPUs (AMD EPYC).", "r²SCAN single point with band energies (16 atoms, 36 k-points, bands at 15 k-points): 14 s on 4 vCPUs (AMD EPYC).", "Together these used 14 vCPU-minutes."]}}